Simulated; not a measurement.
{"formula": "CrPSe2S2", "space_group": "C2/m", "property": "one free layer's structure and bands, and the energy to peel it off the crystal", "method": {"name": "r²SCAN+rVV10, with HSE06 for the gap that is marked so", "program": "dft", "known_error": "Layers with moments or a Hubbard U are all but untested against measurement, and in our tests of r²SCAN+rVV10 on others its exfoliation energies lay within the wide scatter of measurements for three crystals and 35% under the one measurement for a fourth, the gaps of 11 monolayers were on average a fifth narrower than tunnelling spectra give on a substrate (which itself narrows them), and the ionisation energies of three dichalcogenides were within 0.15 eV of the usual values on a substrate, so that with the narrow gaps their affinities came out 0.4 to 0.6 eV too large, while wide-gap BN's ionisation energy was 1.5 eV too small. Those tests were all without HSE06."}, "notes": ["The layer's values leave out spin–orbit coupling.", "The free layer keeps the order of spins that it has within the crystal, though the crystal as a whole is antiferromagnetic, and no other was tried.", "The shortest contact between the crystal's layers is Se–S.", "The layer was relaxed with about 14 Å of vacuum between its images, keeping its symmetry, and wasn't tested for distortions or unstable vibrations. Its cell is converged to about 0.3% by its stress, with any steps made between relaxations in fixed cells.", "The space group and the ground state are the bulk crystal's, as are the sizes of the errors in the later notes, though their warnings about the method hold for the layer too.", "The remaining notes are on the crystal's structure and ground state.", "Without a U, the gap in r²SCAN+rVV10 of a compound with moments on an open d shell can be several times too narrow.", "r²SCAN+rVV10 can choose the wrong magnetic order, or give one to a crystal that really has none."], "caution": "Some of these results are doubtful; see the notes after them.", "values": {"exfoliation_energy_meV_per_Å2": 17.5, "exfoliation_energy_meV_per_atom": 62, "layer_band_gap_eV": 1.19, "layer_gap_is_direct": true, "layer_least_direct_gap_within_one_spin_eV": 1.63, "layer_valence_top_at": "Γ", "layer_conduction_bottom_at": "Γ", "layer_band_gap_hse06_eV": 1.98, "layer_ionisation_energy_eV": 6.04, "layer_electron_affinity_eV": 4.86, "layer_magnetic_order": "ferromagnetic", "layer_net_moment_μB_per_formula_unit": 3.0, "layer_thickness_between_outermost_nuclei_Å": 3.6, "layer_strain_when_freed_percent": {"least": -0.4, "greatest": 0.1}, "layer_spacing_in_the_crystal_Å": 6.19, "shortest_contact_between_layers_Å": 3.72}, "structure": {"free_layer": {"layer_group_in_its_standard_setting": "c2/m11", "cell": {"a": 6.784, "b": 6.784, "gamma": 112.96}, "columns": ["element", "x", "y", "height_Å", "moment_within_its_sphere_μB"], "atoms": [["Cr", 0.2445, 0.2445, 0.0, 2.77], ["Cr", 0.7555, 0.7555, 0.0, 2.77], ["P", 0.7961, 0.2039, -1.003, 0.02], ["P", 0.2039, 0.7961, 1.003, 0.02], ["Se", 0.599, 0.401, -1.314, -0.04], ["Se", 0.1252, 0.8748, -1.052, -0.06], ["Se", 0.8748, 0.1252, 1.052, -0.06], ["Se", 0.401, 0.599, 1.314, -0.04], ["S", 0.0892, 0.3678, -1.801, -0.01], ["S", 0.6322, 0.9108, -1.801, -0.01], ["S", 0.3678, 0.0892, 1.801, -0.01], ["S", 0.9108, 0.6322, 1.801, -0.01]], "relaxed_in": "r²SCAN+rVV10"}, "bulk_crystal": {"cell": {"a": 11.299, "b": 7.524, "c": 6.19, "beta": 91.71}, "sites": [["Cr", "4g", 0, 0.2436, 0], ["P", "4i", 0.2017, 0, 0.8396], ["Se", "4i", 0.1282, 0, 0.172], ["Se", "4i", 0.3985, 0, 0.7896], ["S", "8j", 0.1352, 0.2276, 0.7098]], "relaxed_in": "r²SCAN+rVV10", "starting_structure": "a calculated one from the Open Quantum Materials Database"}}, "ground_state": {"method": "r²SCAN+rVV10", "program": "dft", "energy_above_hull_meV_per_atom": 0, "magnetic_order": "antiferromagnetic"}, "notes_on_the_results": {"notes": ["The edges of the layer's gap belong to opposite spins.", "Where the edges lie is less sure than the gap, since other valleys may come close.", "In HSE06, by the DFT code, at the same positions and without spin–orbit coupling, the layer's gap is 1.98 eV. The crystal's gap in HSE06 is 1.95 eV."]}, "run_times": {"this_property": ["r²SCAN+rVV10 single point, 8 runs (24 atoms, 48 k-points, spin-polarised): 13 to 59 s each on 16 vCPUs (AMD EPYC), summing to 5.6 min.", "r²SCAN+rVV10 single point, 2 runs (12 atoms, 16 k-points, spin-polarised, cell with vacuum): 21 to 23 s each on 4 vCPUs (AMD EPYC).", "r²SCAN+rVV10 relaxation in a fixed cell, 4 runs (12 atoms, 16 k-points, spin-polarised, cell with vacuum): from 16 s to 21 s (both of those: 6 steps) on 16 vCPUs (AMD EPYC), summing to 69 s.", "r²SCAN+rVV10 single point with band energies, 2 runs (12 atoms, 16 k-points, spin-polarised, cell with vacuum): 14 s (bands at 12 k-points) and 16 s (bands at 33 k-points) on 16 vCPUs (AMD EPYC).", "HSE06 single point with band energies, 2 runs (spin-polarised): 76 s (24 atoms, 18 k-points, bands at 1 k-point) and 77 s (12 atoms, 9 k-points, bands at 4 k-points, cell with vacuum) on 16 vCPUs (AMD EPYC).", "Together these used 2.7 vCPU-hours."]}}